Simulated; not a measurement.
{"formula": "Rb2LiMnBr5", "space_group": "Cmc2_1", "property": "orbital make-up of the electronic states", "method": {"name": "r²SCAN+U+rVV10 (U = 1.7 eV on Mn), with Löwdin's projections of the states", "program": "our DFT code", "known_error": "In our tests on eleven compounds of Cr to Ni, VASP's U, which acts on other orbitals than our DFT code's, gave the d states 1 to 9 points more of the valence edge, in one made the lowest empty state another band's, and moved the d states' centre up by up to 0.4 eV and the anion's p down by up to 0.6 in the five where those were compared, while another choice of orbitals often changes a share by 10 to 60% of itself."}, "notes": ["Our DFT code projects the states on free atoms' orbitals, made orthogonal by Löwdin's method, and our own script averages over energy, so counts and shares are approximate.", "A shell's centre is the mean energy of the middle 80% of its filled states, over all its element's atoms, and its marks are the means around their 10% and 90% points. Its count includes its share of the bonds, so a formally empty shell has one too.", "Energies are from the valence-band top, and states are counted down to −12 eV, or −17 for Rb 4p and Br 4p. A shell may have gaps between its marks, so its centre is a mean and needn't be a level. Weight in a distant band can pull a mark far out, and the centre too.", "The U lowers the filled states of the shell that it acts on and raises the empty ones, so these figures depend on its size.", "The shares of the highest filled and the lowest empty state are means over any states that are degenerate with them. Those within 0.3 eV can differ, since a flatter band nearby can outweigh that state.", "The rest of the states lies in shells that aren't named, such as most elements' outer s, or in no orbital, as between the atoms. At the lowest empty state it is so large that the named shells are a poor description. Most metals' empty p shells aren't projected on, so their neighbours' counts and shares take in part of that weight.", "These states are calculated without spin–orbit coupling, which would split Br 4p and Rb 4p.", "The remaining notes are on the crystal's structure and ground state.", "In our tests on five chlorides and bromides, the gap in r²SCAN with a U was up to 1.5 eV too narrow.", "r²SCAN+U+rVV10 can choose the wrong magnetic order, or give one to a crystal that really has none."], "structure": {"cell": {"a": 4.221, "b": 19.412, "c": 13.55}, "sites": [["Rb", "4a", 0, 0.1103, 0], ["Rb", "4a", 0, 0.1303, 0.3795], ["Li", "4a", 0, 0.4342, 0.2421], ["Mn", "4a", 0, 0.2085, 0.6671], ["Br", "4a", 0, 0.0709, 0.6419], ["Br", "4a", 0, 0.284, 0.0357], ["Br", "4a", 0, 0.3069, 0.3048], ["Br", "4a", 0, 0.3416, 0.6864], ["Br", "4a", 0, 0.4994, 0.3944]], "relaxed_in": "r²SCAN+U+rVV10 (U = 1.7 eV on Mn)", "starting_structure": "a calculated one from the Alexandria database"}, "values": {"filled_shells": {"Rb 4p": {"electrons_per_atom": 6.0, "centre_eV": -9.2, "lower_mark_eV": -9.4, "upper_mark_eV": -9.0}, "Mn 3d": {"electrons_per_atom": 5.2, "centre_eV": -3.14, "lower_mark_eV": -3.7, "upper_mark_eV": -1.0}, "Br 4p": {"electrons_per_atom": 5.7, "centre_eV": -1.39, "lower_mark_eV": -2.9, "upper_mark_eV": -0.5}}, "shares_within_0.3_eV_of_the_valence_band_top_percent": {"Br 4p": 82, "Mn 3d": 16, "the rest": 2}, "shares_within_0.3_eV_of_the_conduction_band_bottom_percent": {"Mn 3d": 66, "Br 4p": 4, "the rest": 30}, "shares_of_the_highest_filled_state_percent": {"Br 4p": 77, "Mn 3d": 21, "the rest": 1}, "shares_of_the_lowest_empty_state_percent": {"Mn 3d": 30, "Br 4p": 5, "the rest": 65}}, "ground_state": {"method": "r²SCAN+U+rVV10", "program": "our DFT code", "energy_above_hull_meV_per_atom": 21, "magnetic_order": "antiferromagnetic"}, "notes_on_the_results": {"notes": ["The highest energy at which Rb 4p holds most of the states is −9.01 eV, and the next band begins 5.25 eV above that."]}, "run_times": {"this_property": ["Our DFT code, r²SCAN+U+rVV10 single point with density of states (36 atoms, 3×3×3 k-mesh, 168-point k-mesh for the density of states, spin-polarised): 7.2 min on 16 vCPUs (Intel Xeon)."]}}